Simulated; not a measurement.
{"formula": "Ti2GeC", "space_group": "P6_3/mmc", "property": "relaxed structure and ground state", "method": {"name": "r²SCAN+D4", "program": "dft", "in_general": "The crystal is relaxed with density functional theory in a plane-wave PAW code, using r²SCAN+D4, with spin. That is r²SCAN, a meta-GGA functional, with the D4 correction for dispersion forces. DFT starts from a learned potential's guess (PET-MAD or PET-OMat) where that lies near the starting structure, and from the starting structure too where the guess goes far. A few collinear magnetic orders are tried wherever a moment survives, and the relaxation keeps the starting symmetry unless such an order lowers it. All this is at 0 K, for perfectly ordered crystals, without zero-point energy, spin–orbit coupling or a Hubbard U. D4 adds an attraction between pairs of atoms, whose strength goes by their elements, their numbers of neighbours and their estimated charges, and a term for triples. For many elements the pairs' strength can change abruptly with the number of neighbours, which put steps of up to 40 meV per atom in the energies of their measured crystals as we scaled the cells. Such steps turned up with Be, Na, Mg, K, Ca, Cr, Mn, Fe, Co, Ni, Rb, Sr, Tc, Ru, Pd, In, Sn, Cs, Ba, Eu, Re, Os, Tl and Pb, though seldom with some of them. Smaller ones, of up to about 7 meV per atom, also turned up with some of the other elements, most often Mo and W."}, "values": {"volume_Å3_per_atom": 13.2, "density_g_per_cm3": 5.67, "formation_energy_eV_per_atom": -0.912, "band_gap_eV": 0.0, "magnetic_order": "none"}, "structure": {"cell": {"a": 3.076, "c": 12.883}, "sites": [["Ti", "4f", "1/3", "2/3", 0.5894], ["Ge", "2c", "1/3", "2/3", 0.25], ["C", "2a", 0, 0, 0]], "relaxed_in": "r²SCAN+D4", "starting_structure": "a calculated one from the Materials Project", "before_relaxation": {"space_group": "P6_3/mmc", "cell": {"a": 3.087, "c": 12.916}, "sites": [["Ti", "4f", "1/3", "2/3", 0.5893], ["Ge", "2c", "1/3", "2/3", 0.25], ["C", "2a", 0, 0, 0]]}}, "notes_on_the_results": {"notes": ["Relaxed Ti₂GeC: space group P6_3/mmc, 8 atoms in the primitive cell, 13.20 Å³ per atom, 5.67 g/cm³", "Neighbours: Ti has 3 C at 2.12 Å, 3 Ge at 2.73 Å and 9 Ti (3 at 2.91 and 6 at 3.08 Å). Ge has 6 Ti at 2.73 Å and 6 Ge at 3.08 Å [anticuboctahedron]. C has 6 Ti at 2.12 Å [CTi₆ octahedron, angles 87 to 93°].", "Formation energy: −0.912 eV per atom, from ω-Ti (space group P6/mmm; r²SCAN+D4 puts this form 18 meV per atom lower than hcp Ti), Ge (space group Fd-3m) and graphite (space group P6_3/mmc).", "Magnetism: no moments. No lower state came from starting with parallel spins.", "Band gap (r²SCAN+D4): none, so it is a metal. The density of states at the Fermi level, averaged over about 0.1 eV, is 0.39 per eV per atom."]}, "run_times": {"this_calculation": ["r²SCAN+D4 single point, 5 runs (8 atoms): from 6 s (432 k-points, light settings) to 11 s (1,024 k-points) on 4 vCPUs (AMD EPYC), summing to 43 s.", "r²SCAN+D4 relaxation (8 atoms, 432 k-points, 6 steps): 16 s on 4 vCPUs (AMD EPYC).", "r²SCAN+D4 relaxation (8 atoms, 1,024 k-points, 4 steps): 12 s on 16 vCPUs (AMD EPYC).", "r²SCAN+D4 single point with band energies (8 atoms, 507 k-points, bands at 164 k-points): 21 s on 4 vCPUs (AMD EPYC).", "Together these used 8.5 vCPU-minutes."]}}